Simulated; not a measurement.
{"material": "amorphous AlSmO₃ on Si", "family": "amorphous insulators on silicon, germanium and other cubic channels", "design": {"channel": "Si", "host": "Al", "guest": "Sm", "share": 0.5, "nitrogen": 0}, "what": "one cell of amorphous AlSmO₃", "formula": "Al21Sm21O63", "method": "Quenched from the melt with the learned potential PET-MAD, which also gave the vibrations, and relaxed with its cell in r²SCAN (our DFT code). The gap with vibrations is from one snapshot, so its difference from the gap at rest is noisy. A gap is at Γ. It passes over one filled level for every 20 anions, and up to as many empty ones that are spread over fewer than ten atoms. The optical permittivity is from r²SCAN in VASP.", "check_against_measurements": {"summary": "This method failed its check, against internal photoemission from one group on 12 channels and photoemission from seven groups on silicon. Between channels, a change in the insulator's conduction edge over the channel's valence edge was 0.68 eV off (root mean square), where 0.5 was allowed and predicting no change gives 0.70. A change of insulator was 0.69 eV off for electrons, against 0.64, and 0.87 for holes, against 0.92. Without silica, both were about twice as far off as predicting no change. Against internal photoemission, the conduction edges of insulators other than silica lay 0.5 eV too low on silicon, on average, and 0.5 eV too high on germanium. Barriers for holes were 0.7 eV too high on average, and Al₂O₃'s and HfO₂'s on silicon 0.9 to 2.3 eV too high. Nine of the alloy channels weren't compared, SiGe among them. The channel's gap, which the barrier for electrons subtracts, is unchecked, as are the density, the permittivity and the bonds.", "properties": {}}, "known_limit": "Where our DFT code holds a lanthanide's 4f shell in the core, it uses pslibrary's PAW files with an added f projector. That projector was set by agreement with VASP, so a repeat in VASP isn't wholly independent.", "caveats": ["The learned potential treated Sm as Y. DFT has Sm with its 4f shell in the core, so the edges leave out any 4f levels.", "By our own rule, a cell is partly crystallised if its cations' strongest Bragg peak is over half a perfect crystal's. Glassy ones have 0.15 to 0.4 of it, and some lie between.", "The hybrid's gaps of these glasses can miss those of real films by about 2 eV either way. Silica's is 9.9 eV against a measured 8.9 (Afanas'ev and Stesmans, 2000)."], "quench_ps": 13.8, "partly_crystallised": false, "density_g_cm3": 5.416, "optical_permittivity_zz": 3.394, "gap_ev": {"r2scan": 4.072, "hse06": 5.053, "dielectric_dependent_pbe0": 6.196, "dielectric_dependent_pbe0_with_vibrations": 5.873}, "cations": {"Al": {"anions_around": 4.333, "median_bond_angstrom": 1.786}, "Sm": {"anions_around": 6.333, "median_bond_angstrom": 2.364}}, "largest_force_left_ev_angstrom": 0.028, "structure_from_learned_potential": {"lattice_angstrom": [[11.201, 0.0, 0.0], [0.0, 11.201, 0.0], [0.0, 0.0, 11.201]], "sites_fractional": [["O", 0.7096, 0.8093, 0.1275], ["Al", 0.8425, 0.8242, 0.465], ["Sm", 0.7573, 0.1431, 0.2777], ["Sm", 0.3682, 0.2446, 0.369], ["Al", 0.1476, 0.4743, 0.4605], ["Al", 0.5676, 0.6521, 0.4185], ["O", 0.4197, 0.622, 0.941], ["O", 0.6552, 0.5875, 0.3063], ["O", 0.7891, 0.155, 0.7455], ["O", 0.9825, 0.9036, 0.4367], ["O", 0.6848, 0.1554, 0.4668], ["O", 0.9547, 0.8473, 0.0576], ["Sm", 0.9286, 0.79, 0.8617], ["Sm", 0.265, 0.9353, 0.9041], ["O", 0.1186, 0.2939, 0.9647], ["Sm", 0.2688, 0.0622, 0.5906], ["Al", 0.4392, 0.6652, 0.7859], ["Sm", 0.0272, 0.1399, 0.8283], ["Al", 0.818, 0.0107, 0.6786], ["Al", 0.2319, 0.0855, 0.1711], ["O", 0.5615, 0.1933, 0.8731], ["O", 0.2574, 0.3754, 0.5221], ["O", 0.6377, 0.4759, 0.0546], ["O", 0.2381, 0.8315, 0.0731], ["O", 0.2245, 0.4475, 0.7594], ["Al", 0.4708, 0.1458, 0.7562], ["Sm", 0.5901, 0.7428, 0.9955], ["O", 0.7276, 0.3707, 0.6052], ["O", 0.9172, 0.1025, 0.9875], ["Sm", 0.7167, 0.5903, 0.7169], ["O", 0.2053, 0.4896, 0.3156], ["O", 0.5483, 0.0156, 0.6909], ["Sm", 0.5087, 0.0666, 0.1249], ["O", 0.6828, 0.1437, 0.0967], ["O", 0.416, 0.2824, 0.6888], ["Sm", 0.093, 0.3907, 0.1788], ["O", 0.4825, 0.239, 0.2182], ["Al", 0.6686, 0.3097, 0.4725], ["Sm", 0.5772, 0.4196, 0.2297], ["O", 0.8719, 0.6698, 0.495], ["O", 0.3371, 0.9971, 0.2405], ["O", 0.415, 0.53, 0.1752], ["O", 0.9348, 0.6871, 0.2306], ["Sm", 0.5831, 0.9942, 0.4866], ["Al", 0.3447, 0.5203, 0.0337], ["O", 0.4154, 0.5901, 0.4174], ["O", 0.2691, 0.7322, 0.2919], ["O", 0.2977, 0.1034, 0.0252], ["O", 0.3653, 0.6363, 0.6506], ["Al", 0.0159, 0.0339, 0.3405], ["Sm", 0.461, 0.4737, 0.5895], ["O", 0.7382, 0.3519, 0.335], ["O", 0.5368, 0.5169, 0.7666], ["O", 0.9152, 0.4485, 0.1652], ["Sm", 0.8204, 0.5198, 0.0068], ["Al", 0.8052, 0.3127, 0.7287], ["O", 0.7631, 0.9206, 0.5624], ["Al", 0.8493, 0.8191, 0.1989], ["Sm", 0.0903, 0.6998, 0.1099], ["O", 0.5598, 0.9408, 0.9389], ["O", 0.8033, 0.9299, 0.8118], ["O", 0.4152, 0.0986, 0.479], ["Al", 0.9862, 0.6512, 0.6009], ["O", 0.0889, 0.0335, 0.1901], ["O", 0.1971, 0.8876, 0.5783], ["O", 0.8817, 0.9807, 0.2263], ["O", 0.0084, 0.4109, 0.4314], ["O", 0.9628, 0.313, 0.7256], ["O", 0.1397, 0.1013, 0.436], ["O", 0.0838, 0.9537, 0.8575], ["Al", 0.2636, 0.2601, 0.0188], ["Sm", 0.8483, 0.533, 0.3391], ["Al", 0.2623, 0.3248, 0.6771], ["Sm", 0.0594, 0.4601, 0.8347], ["O", 0.0022, 0.6168, 0.9538], ["O", 0.1623, 0.2053, 0.6713], ["O", 0.9876, 0.7953, 0.6644], ["O", 0.2301, 0.2449, 0.1873], ["O", 0.93, 0.1621, 0.3664], ["O", 0.5187, 0.3563, 0.4377], ["O", 0.6081, 0.0014, 0.2831], ["O", 0.7626, 0.6743, 0.9076], ["O", 0.1927, 0.5284, 0.0751], ["Al", 0.3268, 0.5846, 0.2874], ["Al", 0.6155, 0.8426, 0.2611], ["Al", 0.5233, 0.894, 0.7894], ["Sm", 0.0129, 0.2318, 0.5266], ["O", 0.7589, 0.8171, 0.3374], ["O", 0.3366, 0.0699, 0.7793], ["O", 0.9719, 0.0471, 0.6398], ["O", 0.5832, 0.747, 0.7782], ["O", 0.6152, 0.596, 0.5531], ["O", 0.3704, 0.3691, 0.987], ["Al", 0.3346, 0.843, 0.1972], ["Al", 0.0435, 0.9155, 0.5839], ["O", 0.7617, 0.4072, 0.8488], ["O", 0.3805, 0.8223, 0.8001], ["Al", 0.9667, 0.0007, 0.092], ["Sm", 0.7218, 0.077, 0.9217], ["Sm", 0.2866, 0.7309, 0.5112], ["Sm", 0.5557, 0.3841, 0.9032], ["O", 0.1255, 0.6141, 0.5303], ["O", 0.4854, 0.8215, 0.1611], ["O", 0.534, 0.8053, 0.4046], ["O", 0.9291, 0.5707, 0.7198]]}, "structure_after_r2scan": {"lattice_angstrom": [[11.69, 0.049, -0.208], [0.049, 10.847, -0.027], [-0.208, -0.027, 11.447]], "sites_fractional": [["O", 0.7148, 0.809, 0.1346], ["Al", 0.8449, 0.8199, 0.4767], ["Sm", 0.7546, 0.1488, 0.2708], ["Sm", 0.3724, 0.2245, 0.3445], ["Al", 0.1519, 0.4818, 0.4522], ["Al", 0.5525, 0.6532, 0.4141], ["O", 0.4479, 0.5968, 0.9268], ["O", 0.6289, 0.6215, 0.2876], ["O", 0.7635, 0.1445, 0.7274], ["O", 0.9697, 0.904, 0.4344], ["O", 0.7025, 0.1591, 0.4623], ["O", 0.9525, 0.8468, 0.067], ["Sm", 0.939, 0.7786, 0.8602], ["Sm", 0.2655, 0.9189, 0.9056], ["O", 0.1301, 0.292, 0.9582], ["Sm", 0.2677, 0.0777, 0.5928], ["Al", 0.4542, 0.6554, 0.7758], ["Sm", 0.0413, 0.1426, 0.8414], ["Al", 0.824, 0.0007, 0.683], ["Al", 0.2287, 0.0533, 0.1566], ["O", 0.5412, 0.1859, 0.8813], ["O", 0.2615, 0.3858, 0.5168], ["O", 0.6447, 0.4933, 0.0534], ["O", 0.2353, 0.879, 0.1032], ["O", 0.2492, 0.4686, 0.7555], ["Al", 0.4515, 0.1394, 0.7667], ["Sm", 0.611, 0.7218, 0.9927], ["O", 0.7495, 0.3734, 0.5968], ["O", 0.9211, 0.1115, 0.996], ["Sm", 0.7209, 0.5857, 0.7016], ["O", 0.193, 0.5011, 0.3047], ["O", 0.5236, 0.0115, 0.695], ["Sm", 0.5134, 0.0569, 0.1107], ["O", 0.6802, 0.1559, 0.0907], ["O", 0.3981, 0.2687, 0.6816], ["Sm", 0.0459, 0.3268, 0.2444], ["O", 0.4865, 0.2397, 0.2038], ["Al", 0.6747, 0.3171, 0.4685], ["Sm", 0.5689, 0.4286, 0.2195], ["O", 0.8708, 0.6585, 0.5128], ["O", 0.3459, 0.0143, 0.2514], ["O", 0.3984, 0.5385, 0.1662], ["O", 0.939, 0.6908, 0.2406], ["Sm", 0.586, 0.9981, 0.49], ["Al", 0.348, 0.5307, 0.0187], ["O", 0.4134, 0.5813, 0.4057], ["O", 0.2763, 0.7402, 0.2912], ["O", 0.2966, 0.0991, 0.0244], ["O", 0.3862, 0.6482, 0.6357], ["Al", 0.0062, 0.0336, 0.341], ["Sm", 0.4564, 0.4602, 0.5762], ["O", 0.7295, 0.3692, 0.3345], ["O", 0.5448, 0.5085, 0.7474], ["O", 0.9054, 0.4359, 0.1785], ["Sm", 0.8309, 0.4896, 0.9983], ["Al", 0.7971, 0.3011, 0.7283], ["O", 0.7622, 0.9128, 0.5686], ["Al", 0.8509, 0.8208, 0.2049], ["Sm", 0.0925, 0.7012, 0.1261], ["O", 0.5755, 0.9341, 0.9353], ["O", 0.8114, 0.9255, 0.8158], ["O", 0.4095, 0.083, 0.4756], ["Al", 0.9968, 0.6566, 0.6057], ["O", 0.0845, 0.0394, 0.2007], ["O", 0.1922, 0.8921, 0.5946], ["O", 0.8836, 0.9846, 0.2296], ["O", 0.0222, 0.4064, 0.4305], ["O", 0.9468, 0.3043, 0.7442], ["O", 0.1042, 0.0793, 0.466], ["O", 0.0827, 0.9369, 0.8718], ["Al", 0.2617, 0.2606, 0.0345], ["Sm", 0.8251, 0.5604, 0.336], ["Al", 0.2583, 0.3406, 0.671], ["Sm", 0.0997, 0.4799, 0.8618], ["O", 0.9915, 0.6067, 0.9817], ["O", 0.1507, 0.2306, 0.668], ["O", 0.9838, 0.8113, 0.6483], ["O", 0.2247, 0.2335, 0.1871], ["O", 0.9429, 0.1849, 0.3425], ["O", 0.526, 0.3401, 0.4329], ["O", 0.618, 0.9965, 0.2809], ["O", 0.7694, 0.6573, 0.8986], ["O", 0.2116, 0.5893, 0.0057], ["Al", 0.3202, 0.5833, 0.2828], ["Al", 0.6215, 0.8266, 0.2637], ["Al", 0.526, 0.8869, 0.7928], ["Sm", 0.9872, 0.2395, 0.5471], ["O", 0.7677, 0.8027, 0.344], ["O", 0.3184, 0.0694, 0.7873], ["O", 0.9653, 0.0515, 0.6497], ["O", 0.5904, 0.7416, 0.7679], ["O", 0.6183, 0.5814, 0.5315], ["O", 0.3634, 0.3691, 0.9953], ["Al", 0.3493, 0.8531, 0.2112], ["Al", 0.0456, 0.9357, 0.5716], ["O", 0.7413, 0.3845, 0.8442], ["O", 0.3951, 0.8085, 0.814], ["Al", 0.9657, 0.0038, 0.0988], ["Sm", 0.7214, 0.0813, 0.9157], ["Sm", 0.2839, 0.7428, 0.5086], ["Sm", 0.5466, 0.3907, 0.9041], ["O", 0.1251, 0.6209, 0.5281], ["O", 0.4875, 0.8277, 0.1599], ["O", 0.5321, 0.8114, 0.4026], ["O", 0.9656, 0.587, 0.7373]]}, "run_times": ["r²SCAN and HSE06 on the channel's crystal in our DFT code (8 atoms): 26 s on 16 vCPUs (Intel Xeon).", "melt, quench and vibrations of the glass with PET-MAD, 6 runs (105 atoms): 2,243 to 2,611 s each on 4 vCPUs (AMD EPYC).", "r²SCAN relaxation of the glass in our DFT code, 6 runs (105 atoms): 200 to 678 s each on 16 vCPUs (AMD EPYC, Intel Xeon).", "levels of the glass in our DFT code, once with HSE06 and twice with dielectric-dependent PBE0, 6 runs (105 atoms): 163 to 250 s each on 16 vCPUs (AMD EPYC).", "melt and quench of the insulator on the channel with PET-MAD, 10 runs (224 atoms): 530 to 1,203 s each on 16 vCPUs (AMD EPYC, Intel Xeon).", "r²SCAN relaxation of the stack in our DFT code, 10 runs (224 atoms): 123 to 314 s each on 16 vCPUs (AMD EPYC, Intel Xeon)."]}